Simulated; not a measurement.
{"material": "amorphous SiO₂/largely crystalline HfO₂ with an oxide layer of Sm", "family": "dipole layers between amorphous silica and largely crystalline hafnia", "design": {"dopant": "Sm", "codopant": null, "share": 50}, "added_cations_1e14_per_cm2": {"Sm": 7.26}, "method": "Learned potentials made this structure. NEP89 quenched the two films, and PET-MAD relaxed them, and then, with every mass set to 25 u, melted the middle of the stack at 5000 K, held it at 3200 K for 4.5 ps, cooled it to 1400 K in 9 ps and then to 100 K, and relaxed it. r²SCAN in our DFT code at 500 eV (PAW, Γ point, dipole correction) then relaxed it for up to 12 steps, towards 0.12 eV/Å. Atoms tagged 0 stayed where the potentials put them, and those tagged 2 moved as one body. The undoped stacks' and crystalline oxides' values were calculated beforehand in our DFT code, with the same PAW files. A threshold shift is the vacuum step of a blank, which is the same stack with a layer of HfO₂, less this stack's. The learned potential is poor for open 4f shells, so it melted Y in place of Sm, and only the DFT relaxation tells the two apart. There Sm is trivalent, with its 4f electrons held in the core, so their levels are left out of the gap.", "check_against_measurements": "This method missed its check: for six elements, differences between mean shifts were 0.32 V off, where 0.25 was allowed and predicting no change gives 0.44. That supports a large change's direction, and not its size. The other quantities are unchecked. No measured shift was compared for Sm.", "limits": "There is no silicon channel, gate metal or fixed charge, and the layer was put at the interface by hand. The potentials have no explicit long-range electrostatics. PET-MAD's energies favour large dipoles more than r²SCAN's do, so it probably exaggerates differences between layers. The slab's free faces can set its gap. The melt's height is fixed by an assumed volume for each oxide, which the added thickness mostly repeats.", "note": "This is one small glass. Its step scatters from glass to glass by 0.6 to 1.2 V, depending on the layer, so only the mean of many is a prediction. A state's shares are as our DFT code divides it among the atoms, and another division would give other shares.", "caution": "Some of these results are doubtful; see the notes after them.", "zero_of_the_shifts": "The blank only adds HfO₂ to HfO₂, which should shift nothing, yet its vacuum step lies 0.26 ± 0.05 V from that of the stack with no layer, for an unknown cause. So the zero of these shifts is unsure by about that much, and those from the blank were mostly more negative than the measured ones.", "threshold_shift_of_all_cells_V": {"mean": -0.612, "standard_error": 0.08, "cells": 127, "mean_from_the_stack_with_no_layer": -0.344}, "r2SCAN": {"vacuum_step_hafnia_less_silica_eV": -0.156, "slab_gap_eV": 3.579, "highest_filled_state_shares": {"Si": 0.0, "O": 0.94, "Hf": 0.02, "Sm": 0.04}, "lowest_empty_state_shares": {"Si": 0.17, "O": 0.71, "Hf": 0.01, "Sm": 0.11}, "threshold_shift_V": -1.936, "largest_force_left_eV_per_angstrom": 0.113, "dopants": {"Sm": {"effective_coordination_number": 4.9, "oxygen_bond_angstrom": 2.291, "share_of_its_oxygens_on_Si": 0.29, "share_of_its_oxygens_on_Hf": 0.54}}, "Si_O_Si_bridges": 44, "oxygens_on_one_Si": 8, "O_O_bonds": 0}, "structure_from_the_learned_potentials": {"cell_angstrom": [10.5, 10.5, 29.0], "elements": "Si O Si Si Si O O O O Si O O Si O O O O O Si O O Si O O Si Si O Si O Si O O O O Si O O Si O Si O O O Si Si O Si Si Si O Si O O O Si O O O O O O O O Si O O O O O Si O O O Hf Hf Hf Hf Hf Hf O Hf O Hf O O O O O Hf Hf O O O O Hf O O O Hf O O O O O Hf O O O O Hf Hf Hf Hf O O O O O O O O Hf O Hf O O O Hf O O O O Hf O O O O Hf O Hf O O Hf O O Sm Sm Sm Sm O O O O Sm O O Sm O O Sm O O Sm O", "tags": "11110110001110111110001100100110001001000111100100111100011001000011011112122121111121212221122221111212121121221211221111211221112211222222122211111111111111111111", "positions_angstrom": [[9.093, 8.723, 11.789], [8.537, 10.234, 11.58], [6.431, 7.738, 11.725], [2.122, 6.944, 9.228], [8.864, 7.868, 6.204], [10.288, 1.734, 11.779], [1.11, 5.661, 9.188], [5.533, 2.681, 6.541], [7.373, 4.471, 5.901], [2.384, 2.802, 8.757], [4.448, 10.127, 10.414], [9.439, 4.219, 10.122], [4.986, 5.038, 11.597], [10.433, 10.126, 8.432], [3.218, 1.685, 9.543], [8.782, 1.343, 9.585], [9.237, 8.037, 10.263], [5.748, 1.859, 10.048], [8.002, 7.512, 9.301], [9.747, 3.645, 5.252], [7.304, 3.575, 8.345], [9.928, 2.061, 5.632], [5.926, 6.239, 12.109], [10.356, 8.75, 12.772], [4.35, 5.27, 8.661], [6.373, 3.944, 7.052], [2.126, 7.291, 10.834], [0.784, 9.171, 7.42], [3.167, 4.187, 8.542], [0.214, 3.397, 16.539], [0.898, 5.032, 11.703], [6.188, 0.344, 5.522], [8.029, 0.079, 7.368], [1.421, 7.861, 8.105], [0.53, 4.525, 10.164], [2.064, 2.247, 7.293], [4.922, 0.519, 7.875], [6.074, 2.15, 11.6], [10.311, 8.581, 6.283], [8.949, 4.845, 6.034], [3.718, 6.763, 8.741], [0.23, 4.41, 15.313], [5.628, 6.883, 16.562], [8.478, 4.576, 8.866], [4.605, 0.879, 9.417], [1.906, 10.106, 6.737], [2.13, 1.106, 6.16], [8.882, 1.271, 11.201], [5.07, 1.144, 6.375], [5.334, 5.141, 7.393], [4.5, 10.104, 12.061], [5.415, 8.8, 12.36], [5.321, 1.018, 12.517], [7.78, 5.921, 9.373], [7.746, 10.481, 5.762], [3.649, 1.097, 5.577], [9.071, 6.394, 5.529], [5.168, 4.922, 10.005], [3.455, 5.331, 11.978], [9.815, 1.931, 7.261], [0.899, 1.515, 5.162], [7.151, 0.844, 18.201], [9.45, 4.824, 7.591], [9.256, 0.728, 8.2], [8.181, 7.773, 7.689], [7.981, 8.925, 5.322], [1.963, 7.524, 16.336], [7.667, 2.208, 11.804], [8.751, 1.072, 5.045], [2.082, 6.22, 12.1], [6.67, 8.026, 10.122], [1.154, 3.112, 9.73], [8.583, 10.064, 15.71], [7.075, 9.059, 23.526], [5.372, 7.312, 18.467], [8.825, 6.475, 22.427], [5.322, 1.223, 22.424], [3.404, 4.93, 19.821], [5.323, 6.473, 22.428], [5.318, 5.839, 20.163], [7.29, 4.948, 19.857], [4.697, 8.811, 15.183], [8.555, 2.204, 18.648], [3.664, 3.373, 18.589], [1.822, 10.354, 23.895], [9.004, 3.729, 19.906], [0.078, 5.066, 21.948], [1.841, 6.277, 20.25], [0.074, 9.062, 23.527], [1.823, 6.473, 22.432], [0.07, 10.316, 21.943], [1.797, 0.979, 20.29], [0.087, 6.418, 18.354], [3.572, 10.311, 21.94], [0.074, 3.81, 23.529], [7.075, 2.336, 22.137], [1.821, 2.66, 23.952], [3.487, 6.214, 18.262], [8.908, 7.583, 18.229], [1.125, 9.922, 15.228], [8.923, 6.228, 20.341], [8.825, 7.911, 23.954], [10.445, 1.075, 18.368], [5.323, 10.352, 23.897], [7.006, 10.027, 19.754], [0.075, 7.592, 22.137], [0.515, 3.9, 18.062], [8.742, 0.965, 20.306], [8.822, 10.352, 23.901], [1.822, 7.581, 18.393], [8.825, 1.224, 22.426], [3.574, 9.059, 23.525], [0.056, 10.091, 19.762], [1.823, 7.913, 23.955], [7.269, 6.31, 18.47], [8.876, 7.454, 16.216], [7.076, 10.309, 21.941], [3.573, 7.586, 22.139], [5.338, 8.797, 20.037], [6.917, 8.764, 17.995], [10.195, 1.534, 14.395], [3.62, 10.024, 19.802], [0.073, 2.344, 22.134], [1.88, 2.28, 18.677], [4.578, 1.366, 15.896], [7.075, 7.586, 22.138], [8.821, 5.102, 23.898], [10.13, 0.593, 16.116], [8.808, 8.966, 19.808], [7.861, 7.889, 12.502], [5.324, 2.66, 23.951], [3.57, 5.059, 21.945], [0.122, 4.998, 19.827], [5.272, 0.897, 20.161], [7.071, 5.06, 21.943], [3.573, 2.337, 22.137], [5.322, 5.101, 23.901], [3.572, 3.808, 23.528], [8.825, 2.66, 23.954], [1.821, 1.225, 22.423], [1.739, 3.714, 20.183], [5.324, 7.911, 23.951], [7.074, 3.808, 23.526], [1.823, 5.103, 23.908], [0.154, 8.953, 17.978], [4.048, 2.678, 14.244], [6.878, 8.631, 15.788], [5.222, 1.977, 17.933], [3.802, 6.612, 15.448], [3.112, 10.105, 12.797], [6.809, 3.41, 18.656], [1.822, 8.96, 19.934], [5.412, 3.552, 12.199], [0.263, 7.806, 15.037], [1.38, 2.213, 16.534], [2.136, 2.304, 13.361], [1.08, 0.287, 13.104], [4.066, 4.597, 14.916], [1.847, 6.759, 13.567], [3.309, 10.032, 16.157], [3.688, 8.752, 18.085], [3.275, 0.766, 18.196], [0.336, 3.336, 13.414], [9.26, 2.585, 16.713]]}, "structure_after_r2SCAN": {"cell_angstrom": [10.5, 10.5, 29.0], "elements": "Si O Si Si Si O O O O Si O O Si O O O O O Si O O Si O O Si Si O Si O Si O O O O Si O O Si O Si O O O Si Si O Si Si Si O Si O O O Si O O O O O O O O Si O O O O O Si O O O Hf Hf Hf Hf Hf Hf O Hf O Hf O O O O O Hf Hf O O O O Hf O O O Hf O O O O O Hf O O O O Hf Hf Hf Hf O O O O O O O O Hf O Hf O O O Hf O O O O Hf O O O O Hf O Hf O O Hf O O Sm Sm Sm Sm O O O O Sm O O Sm O O Sm O O Sm O", "tags": "11110110001110111110001100100110001001000111100100111100011001000011011112122121111121212221122221111212121121221211221111211221112211222222122211111111111111111111", "positions_angstrom": [[9.108, 8.634, 11.744], [8.534, 10.153, 11.576], [6.447, 7.671, 11.698], [2.121, 6.931, 9.219], [8.864, 7.868, 6.204], [10.338, 1.617, 11.658], [1.099, 5.656, 9.142], [5.533, 2.681, 6.541], [7.373, 4.471, 5.901], [2.384, 2.802, 8.757], [4.44, 10.126, 10.414], [9.432, 4.196, 10.111], [4.985, 4.983, 11.57], [10.433, 10.126, 8.432], [3.248, 1.708, 9.549], [8.732, 1.302, 9.573], [9.243, 8.007, 10.201], [5.811, 1.828, 9.999], [7.991, 7.489, 9.282], [9.747, 3.645, 5.252], [7.304, 3.575, 8.345], [9.928, 2.061, 5.632], [5.9, 6.198, 12.099], [10.405, 8.592, 12.651], [4.35, 5.27, 8.661], [6.373, 3.944, 7.052], [2.13, 7.26, 10.826], [0.784, 9.171, 7.42], [3.167, 4.187, 8.542], [0.29, 3.113, 16.539], [0.88, 5.018, 11.641], [6.188, 0.344, 5.522], [8.029, 0.079, 7.368], [1.421, 7.861, 8.105], [0.52, 4.52, 10.12], [2.064, 2.247, 7.293], [4.922, 0.519, 7.875], [6.168, 2.141, 11.538], [10.311, 8.581, 6.283], [8.949, 4.845, 6.034], [3.718, 6.763, 8.741], [0.3, 4.21, 15.393], [5.709, 6.507, 16.581], [8.477, 4.565, 8.863], [4.622, 0.88, 9.419], [1.906, 10.106, 6.737], [2.13, 1.106, 6.16], [8.903, 1.182, 11.177], [5.07, 1.144, 6.375], [5.334, 5.141, 7.393], [4.609, 10.087, 12.054], [5.486, 8.773, 12.324], [5.476, 0.973, 12.445], [7.771, 5.904, 9.36], [7.746, 10.481, 5.762], [3.649, 1.097, 5.577], [9.071, 6.394, 5.529], [5.198, 4.911, 9.976], [3.433, 5.234, 11.875], [9.815, 1.931, 7.261], [0.899, 1.515, 5.162], [7.333, 0.444, 18.13], [9.45, 4.824, 7.591], [9.256, 0.728, 8.2], [8.181, 7.773, 7.689], [7.981, 8.925, 5.322], [1.985, 7.367, 16.333], [7.752, 2.188, 11.787], [8.751, 1.072, 5.045], [2.085, 6.15, 12.067], [6.66, 7.993, 10.097], [1.131, 3.104, 9.689], [8.971, 9.483, 15.483], [7.154, 8.644, 23.489], [5.435, 6.927, 18.474], [8.904, 6.06, 22.39], [5.401, 0.808, 22.388], [3.466, 4.552, 19.778], [5.402, 6.057, 22.391], [5.374, 5.436, 20.126], [7.365, 4.546, 19.838], [4.759, 8.373, 15.06], [8.683, 1.838, 18.638], [3.719, 3.016, 18.532], [1.9, 9.939, 23.859], [9.092, 3.344, 19.916], [0.157, 4.651, 21.911], [1.919, 5.887, 20.222], [0.153, 8.646, 23.49], [1.902, 6.058, 22.395], [0.149, 9.9, 21.906], [1.852, 0.593, 20.245], [0.179, 6.013, 18.322], [3.65, 9.895, 21.904], [0.153, 3.394, 23.492], [7.154, 1.921, 22.1], [1.9, 2.244, 23.915], [3.524, 5.829, 18.187], [8.966, 7.148, 18.302], [1.205, 9.794, 15.156], [9.004, 5.844, 20.282], [8.904, 7.495, 23.917], [10.536, 0.691, 18.281], [5.402, 9.936, 23.86], [7.092, 9.643, 19.724], [0.154, 7.177, 22.1], [0.586, 3.509, 18.083], [8.854, 0.578, 20.264], [8.9, 9.937, 23.864], [1.872, 7.22, 18.363], [8.904, 0.809, 22.389], [3.653, 8.644, 23.488], [0.12, 9.714, 19.72], [1.902, 7.498, 23.918], [7.312, 5.916, 18.474], [8.842, 6.971, 16.291], [7.154, 9.894, 21.904], [3.652, 7.17, 22.102], [5.426, 8.408, 20.04], [6.992, 8.386, 18.008], [10.134, 1.348, 14.304], [3.708, 9.636, 19.766], [0.152, 1.928, 22.097], [1.959, 1.899, 18.653], [4.695, 0.995, 15.794], [7.153, 7.171, 22.101], [8.899, 4.686, 23.861], [10.2, 0.377, 16.004], [8.874, 8.574, 19.832], [7.894, 7.772, 12.447], [5.402, 2.244, 23.914], [3.649, 4.643, 21.908], [0.21, 4.608, 19.813], [5.37, 0.504, 20.101], [7.15, 4.645, 21.906], [3.652, 1.921, 22.1], [5.4, 4.686, 23.864], [3.651, 3.393, 23.491], [8.904, 2.245, 23.917], [1.9, 0.81, 22.386], [1.827, 3.314, 20.168], [5.403, 7.496, 23.915], [7.153, 3.392, 23.489], [1.902, 4.687, 23.871], [0.167, 8.541, 17.981], [4.072, 2.327, 14.123], [6.959, 8.242, 15.76], [5.335, 1.609, 17.85], [3.819, 6.259, 15.468], [3.306, 10.172, 12.926], [6.944, 3.03, 18.627], [1.895, 8.588, 19.886], [5.477, 3.51, 12.11], [0.137, 7.683, 15.104], [1.444, 1.925, 16.449], [2.058, 2.25, 13.245], [1.113, 0.144, 12.986], [4.264, 4.313, 14.675], [1.858, 6.609, 13.551], [3.348, 9.656, 16.073], [3.803, 8.365, 18.081], [3.332, 0.391, 18.16], [0.231, 3.289, 13.366], [9.33, 2.299, 16.681]]}, "notes_on_the_results": {"known_limit": "Where our DFT code holds a lanthanide's 4f shell in the core, it uses pslibrary's PAW files with an added f projector. That projector was set by agreement with VASP, so a repeat in VASP isn't wholly independent. "}, "run_times": ["melt and quench of 2 cells with the learned potential PET-MAD, 64 runs (164 atoms): 2,172 to 5,386 s each on 4 vCPUs (AMD EPYC, Intel Xeon).", "r²SCAN relaxation in our DFT code, 128 runs (164 atoms): 154 to 1,190 s each on 16 vCPUs (AMD EPYC, Intel Xeon).", "HSE06 single point in our DFT code, 4 runs (164 atoms): 457 to 624 s each on 16 vCPUs (AMD EPYC)."]}